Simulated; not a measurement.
{"formula": "C30H14F10", "space_group": "P-1", "property": "effective masses", "method": {"name": "r²SCAN+rVV10 without spin–orbit coupling or phonons, as the bare bands' conductivity masses, averaged over each edge's carriers at 300 K", "program": "The DFT code and BoltzTraP2 26.3.1", "known_error": "We have no test on crystals of molecules, whose masses depend strongly on the functional, and whose real carriers often hop as small polarons."}, "notes": ["A carrier's mass is the harmonic mean over directions.", "The distance to the next band is the least at one k-point, among the states within 0.1 eV of the edge.", "Coordinates of k are in the reciprocal axes of the conventional cell."], "caution": "The crystal's structure or ground state is in some doubt; see the notes after the results.", "values": {"electron_mass_mₑ": 0.65, "electron_masses_by_direction_mₑ": {"at 10° from [11−1]": 0.24, "at 12° from b": 3.9, "at 22° from a": 6.7}, "electron_density_of_states_mass_mₑ": 1.7, "effective_density_of_conduction_states_at_300_K_per_cm3": 5.4e+19, "conduction_bottom_at": "zone-boundary point k = (0.5, 0.5, 0)", "distance_to_the_next_conduction_band_eV": 0.8, "hole_mass_mₑ": 0.62, "hole_masses_by_direction_mₑ": {"at 3° from [11−1]": 0.23, "at 19° from b": 1.9, "at 21° from a": 44}, "hole_density_of_states_mass_mₑ": 2.0, "effective_density_of_valence_states_at_300_K_per_cm3": 7.1e+19, "valence_top_at": "zone-boundary point k = (0.5, 0, 0.5)", "distance_to_the_next_valence_band_eV": 1.05}, "structure": {"cell": {"a": 5.953, "b": 7.264, "c": 12.818, "alpha": 79.56, "beta": 83.49, "gamma": 86.35}, "sites": [["C", "2i", 0.0087, 0.0162, 0.1897], ["C", "2i", 0.033, 0.2061, 0.5226], ["C", "2i", 0.0459, 0.5189, 0.7461], ["C", "2i", 0.0536, 0.6777, 0.5591], ["C", "2i", 0.0657, 0.0389, 0.704], ["C", "2i", 0.0671, 0.8499, 0.3691], ["C", "2i", 0.0607, 0.5288, 0.1515], ["C", "2i", 0.0671, 0.3719, 0.3357], ["C", "2i", 0.2258, 0.9645, 0.1514], ["C", "2i", 0.2862, 0.8014, 0.327], ["C", "2i", 0.2863, 0.4692, 0.1257], ["C", "2i", 0.2944, 0.3154, 0.3101], ["C", "2i", 0.365, 0.8565, 0.2208], ["C", "2i", 0.3926, 0.523, 0.0181], ["C", "2i", 0.3999, 0.3613, 0.2083], ["H", "2i", 0.0305, 0.3853, 0.9099], ["H", "2i", 0.2029, 0.1464, 0.5088], ["H", "2i", 0.2197, 0.4708, 0.7281], ["H", "2i", 0.2231, 0.6151, 0.549], ["H", "2i", 0.2852, 0.6087, 0.9637], ["H", "2i", 0.3905, 0.2342, 0.3709], ["H", "2i", 0.426, 0.6867, 0.8078], ["F", "2i", 0.1261, 0.881, 0.8768], ["F", "2i", 0.2765, 0.9825, 0.6711], ["F", "2i", 0.2977, 0.0183, 0.0494], ["F", "2i", 0.4289, 0.6971, 0.3899], ["F", "2i", 0.4261, 0.1948, 0.8158]], "relaxed_in": "r²SCAN+rVV10", "starting_structure": "a measured one from the Crystallography Open Database"}, "ground_state": {"method": "r²SCAN+rVV10", "program": "dft", "energy_above_hull_meV_per_atom": 321, "magnetic_order": "none"}, "notes_on_the_results": {"notes": ["The remaining notes are on the crystal's structure and ground state.", "Its volume ends 5% smaller than in the measured structure from which it began. The calculation leaves out thermal and zero-point expansion.", "In our tests on crystals of molecules, so narrow a gap in r²SCAN+rVV10 was typically 25 to 40% narrower than HSE06's, which may itself be too narrow."]}, "run_times": {"this_property": ["r²SCAN+rVV10 single point with band energies, 6 runs (54 atoms, 24 k-points): from 8 s (bands at 21 k-points) to 49 s (bands at 320 k-points) on 16 vCPUs, summing to 2.5 min.", "BoltzTraP2, band interpolation and Boltzmann transport (54 atoms, 2 bands, 597 irreducible k-points): 18 s on 4 vCPUs (AMD EPYC).", "Together these used 41 vCPU-minutes."]}}